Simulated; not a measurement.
{"formula": "La5CuBi3", "space_group": "P6_3/mcm", "property": "a calculation that gave no result", "of": {"calculation": "small strains"}, "method": {"name": "small strains, for the crystal as relaxed in r²SCAN+rVV10", "program": "The DFT code for the ground state"}, "caution": "The crystal's structure or ground state is in some doubt; see the notes after the results.", "structure": {"cell": {"a": 9.789, "c": 6.744}, "sites": [["La", "4d", "1/3", "2/3", 0], ["La", "6g", 0.2552, 0, 0.25], ["Cu", "2b", 0, 0, 0], ["Bi", "6g", 0.6157, 0, 0.25]], "relaxed_in": "r²SCAN+rVV10", "starting_structure": "a calculated one from the Materials Project"}, "ground_state": {"method": "r²SCAN+rVV10", "program": "dft", "energy_above_hull_meV_per_atom": 29, "magnetic_order": "ferromagnetic"}, "notes_on_the_results": {"notes": ["A strained cell's electrons did not reach self-consistency.", "The remaining notes are on the crystal's structure and ground state.", "DFT often gives a metal weak moments that the real one lacks, so this one's may not be real."]}, "run_times": {"this_calculation": ["r²SCAN+rVV10 relaxation in a fixed cell for the elastic constants (18 atoms, 490 k-points, spin-polarised, 4 steps): 6.2 min on 16 vCPUs (AMD EPYC).", "r²SCAN+rVV10 relaxation in a fixed cell for the elastic constants, with its SCF unconverged, 4 runs (18 atoms, 490 k-points, spin-polarised): 7.8 to 15 min each on 16 vCPUs (AMD EPYC), summing to 46 min.", "Together these used 14 vCPU-hours."]}}